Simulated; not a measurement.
{"formula": "C", "space_group": "P6_3/mmc", "property": "relaxed structure and ground state", "method": {"name": "MS2", "program": "VASP 6.6.1", "in_general": "The crystal is relaxed with density functional theory in VASP, a plane-wave PAW code, using MS2, a meta-GGA functional, with spin. DFT starts from a learned potential's guess (PET-MAD or PET-OMat) where that lies near the starting structure, and from the starting structure too where the guess goes far. A few collinear magnetic orders are tried wherever a moment survives, and the relaxation keeps the starting symmetry unless such an order lowers it. All this is at 0 K, for perfectly ordered crystals, without zero-point energy, spin–orbit coupling, a Hubbard U or long-range dispersion forces. VASP gives the energies, forces and stresses, and our own optimiser moves the atoms and the cell, with the stress corrected for the finite cutoff. In our tests, runs on one structure settled in states up to 0.17 eV per atom apart, and volumes were up to 8% too small."}, "values": {"volume_Å3_per_atom": 9.37, "density_g_per_cm3": 2.13, "formation_energy_eV_per_atom": 0.0, "band_gap_eV": 0.0, "magnetic_order": "none"}, "structure": {"cell": {"a": 2.454, "c": 7.185}, "sites": [["C", "2b", 0, 0, 0.25], ["C", "2c", "1/3", "2/3", 0.25]], "relaxed_in": "MS2", "starting_structure": "a measured one from the Crystallography Open Database", "before_relaxation": {"space_group": "P6_3/mmc", "cell": {"a": 2.464, "c": 6.711}, "sites": [["C", "2b", 0, 0, 0.25], ["C", "2c", "1/3", "2/3", 0.25]]}}, "measured": ["Measured at an unlisted temperature: a = 2.464 Å and c = 6.711 Å (Trucano and Chen, Nature, 1975; COD 9011577). The relaxed volume is 6.2% larger."], "notes_on_the_results": {"notes": ["Relaxed C: space group P6_3/mmc, 4 atoms in the primitive cell, 9.37 Å³ per atom, 2.13 g/cm³", "Neighbours: C1 has 3 C at 1.42 Å. C2 has 3 C at 1.42 Å.", "The strongest bonds, judged by their lengths, form layers, and the shortest contact between those is C–C at 3.59 Å.", "DFT ends in this structure both from the starting structure and from a learned potential's guess.", "Formation energy: 0.000 eV per atom, from graphite (space group P6_3/mmc).", "Magnetism: no moments survive from a start with parallel spins.", "Band gap (MS2): none, or under 0.05 eV, as the valence and conduction bands touch or nearly do. The density of states at the Fermi level, averaged over about 0.1 eV, is under 0.02 per eV per atom."]}, "run_times": {"this_calculation": ["VASP, MS2 single point, 2 runs (4 atoms, 192 k-points, spin-polarised, light settings): 22 to 34 s each on 4 vCPUs (AMD EPYC).", "The learned potential PET-OMat, finite-difference Hessian to precondition DFT's relaxation, 6 runs (4 atoms): 9 to 10 s each on 4 vCPUs (AMD EPYC), summing to 59 s.", "VASP, MS2 relaxation, 6 runs (4 atoms): from 33 s (147 k-points, 3 steps) to 2.6 min (3,872 k-points, 3 steps) on 4 vCPUs (AMD EPYC), summing to 6.8 min.", "VASP, MS2 single point with band energies (4 atoms, 845 k-points, bands at 1,003 k-points): 3.8 min on 4 vCPUs (AMD EPYC).", "Together these used 50 vCPU-minutes."]}}